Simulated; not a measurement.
{"formula": "Rb4NaMg3F12", "space_group": "Im-3m", "property": "magnetic ground state among collinear orders", "method": {"name": "r²SCAN", "program": "dft", "known_error": "On oxides and halides that come out as metals without a U in our tests, it told rightly whether a magnet has a net moment or is an antiferromagnet in 25 of 44, and gave moments to 32 of 38 that have no magnetic order. Its competing phases and elements may have used any of our builds. Put on one zero, their energies agreed within 0.13 meV per atom in nine of ten, but about one magnetic run in fifty ended in another state."}, "notes": ["The moments are spins alone, and a site's is that within a sphere whose radius is about 0.4 of its atom's shortest bond.", "A label such as F1 counts that element's sites, in the structure's order.", "Without a U, r²SCAN can turn an insulating oxide or halide with moments into a metal.", "r²SCAN can give a metal moments that are too large, or that the real one lacks, and can choose the wrong order."], "caution": "Some of these results are doubtful; see the notes after them.", "values": {"magnetic_order": "ferromagnetic", "kind_of_order_is_decided_in_this_method": false, "net_moment_μB_per_formula_unit": 1.0, "magnetisation_T": 0.041, "site_moments_μB": {"F1": 0.07, "F2": 0.09}, "spin_polarisation_at_fermi_level_percent": -99, "whole_band_gap_of_the_insulating_spin_eV": 8.45, "list_of_orders": [{"order": "parallel spins", "energy_meV_per_magnetic_atom": 0}, {"order": "no moments", "energy_meV_per_magnetic_atom": 3.5}]}, "structure": {"cell": {"a": 8.288}, "sites": [["Rb", "8c", 0.25, 0.25, 0.25], ["Na", "2a", 0, 0, 0], ["Mg", "6b", 0, 0.5, 0.5], ["F", "12d", 0.25, 0, 0.5], ["F", "12e", 0.2686, 0, 0]], "relaxed_in": "r²SCAN", "starting_structure": "a calculated one from the Alexandria database"}, "ground_state": {"method": "r²SCAN", "program": "dft", "energy_above_hull_meV_per_atom": 25}, "notes_on_the_results": {"notes": ["By their coarse meshes of k-points, the list's energies can be several meV off.", "The polarisation is averaged over about 0.1 eV, and is negative since it favours the minority spin.", "The magnetic order is undecided, since the lowest states are too close to rank with confidence. One of them has no moments, and the values are for another.", "No state is clearly lower than this one, of those found from seven collinear starts. The list's distances and energies, per F, are from rougher runs with fewer k-points, on the structure relaxed from parallel spins. With the full k-points, and relaxed only where that promised a gain, the best other state lies 3.5 meV per F higher. One rougher run, whose opposed spins are slight within the atomic spheres, ended 0.8 meV per F above parallel spins, and isn't counted among the other states.", "The ground state's Fermi level lies less than 0.1 eV below a gap of about 8.2 eV, with 1 hole between them for every 20 atoms. A functional without exact exchange, or a high symmetry, can spread out a carrier that the real crystal traps. It is a half-metal, with its gap in the majority spin."]}}